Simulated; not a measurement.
{"property": "core-level binding energies and their shifts (XPS)", "surface": "bare Ge(100), with buckled dimers (p(2×2))", "species": "SiMe3(OMe) (methoxytrimethylsilane), adsorbed whole. Its O is bonded to 1 Ge of the surface.", "structure_from": "r²SCAN+rVV10 in our DFT code relaxed it, after a search with a learned potential. It's the lowest structure found in which the adsorbate stays whole, and its reactions, which may lead lower, weren't searched for. In that functional it lies at -1.03 eV from the clean slab and the free adsorbate.", "series": ["Core levels after adsorption of trimethylsilyl compounds, Me3SiX, on bare Ge(100), with buckled dimers (p(2×2)), changing the group X"], "slab": "The slab was cut from the bulk crystal, with 7 atomic layers and an H-capped back. The lowest 2 layers and their H are held. Here its cell has 56 Ge, 28 H, Si, 4 C and O in all, on 1.28 nm², which makes 0.78 of the added species per nm². The p(2×2) buckling stands in for the real face's closely related c(4×2).", "definition": "A binding energy is the energy that takes one electron out of that atom's core shell, with the other electrons relaxed and the nuclei held, as in the main line of an X-ray photoelectron spectrum (XPS). It counts from the clean face's vacuum level, with the substrate's own lines held where they are on the clean face, as spectra are aligned in practice. A measured spectrum counts from the sample's Fermi level, and so lies several eV lower, so it's the distances between the lines here, the substrate's included, that compare with one. A shift is this line less the other, so that a positive one is a higher binding energy. Its initial-state part is the change in the depth of the shell's Kohn–Sham level without a hole, and its final-state part is the rest, which is negative where the hole is better screened. Satellites, multiplets and vibrations are left out.", "method": "Plane-wave PAW DFT in VASP 6.6.1, in r²SCAN, HSE06 and PBEsol, all on that one structure, with a cutoff of 450 eV, real-space projectors, Gaussian smearing of 0.05 eV, a shifted 2×2 mesh, and the Coulomb kernel cut off across the vacuum. The PAW files are Ge_d, H, Si_GW, C and O. Each energy is the difference of two self-consistent total energies, with and without the hole (ΔSCF). The hole is spherical and has no spin, and the rest of the core is frozen. The runs have no spin. The electron leaves the slab. Our own classical correction turns the thin slab, with a hole in every cell, into a thick solid with one hole. It treats the hole as a charge in a layered dielectric (after Komsa and Pasquarello, Phys. Rev. Lett. 110, 095505, 2013), whose permittivity is the slab's own answer to a field in r²SCAN. With a hole the bands' fillings are held, with few or no empty bands, so VASP's warnings of too few bands and of their order are expected. The energy is minimised until a step gains under 3 meV, or for at most 16 steps (twice, if those still gain over 30), in PBEsol from the ground state's orbitals, and then in each other functional from the last one's. That aims at the state which grows out of the ground state, though where the hole pulls an empty level down, electrons can drift into it. Ge's 3d shell is in the valence, so a hole in its 3p shell stands in for one in 3d. HSE06 took one point of that mesh, plus r²SCAN's change from there to the whole mesh. Charges are Bader's, from critic2, and count the hole's own. They're only a rough guide to a shift, since a hole makes its atom's basin swell, and the border between two atoms of one element moves easily. So a species' gain of Bader electrons overstates what the hole draws from the slab, most of all where its atom is bonded to the surface. A bond here is a distance within about 0.4 Å of the sum of two covalent radii.", "scale": "The calculation gives only differences, so each functional is made to match one measured line of each element, which no shift depends on: Si 2p3/2 at 107.1 eV in SiH4 gas (our estimate from the 107.3 eV that Ozaki et al., 2016 give for Si 2p, which we take for the doublet's centre); O 1s at 539.9 eV in H2O gas (as given by Ozaki et al., 2016); C 1s at 290.84 eV in CH4 gas (as given by Wang and Chong, 2025); Ge 3d5/2 at 36.85 eV in GeH4 gas (our estimate from the unresolved doublet's 36.9 eV in Perry and Jolly, 1973, on a later calibration).", "known_errors": "Our lab check was on bare and ended faces of Si, Ge, diamond and SiC, small organic molecules on Si and Ge, and bare III–V faces. r²SCAN missed 31 measured shifts between two lines of one element in one sample by 0.12 eV on average, or 25% of their mean size (HSE06 by 0.12 eV and PBEsol by 0.14 eV), and by 0.6 at most, and had the right sign in 24 of the 25 of 0.2 eV or more. It missed 6 distances between lines of unlike elements by 0.17 eV on average, or 0.06% (HSE06 by 0.16 eV and PBEsol by 0.24 eV), and by 0.3 at most. In a change of those from one species or surface to another it missed by 0.23 eV, or 25% of the changes' mean size. That met our own marks. It had no case like this one, with such a species on this sort of substrate, so these values' errors may be larger. On the molecules by which we chose the PAW files, r²SCAN's shifts differed on average from those of all-electron PySCF, whose whole core relaxes, by 0.18 eV for Si (7%; 6 molecules; 0.11 eV in the final-state part alone), 0.03 eV for O (2%; 8 molecules; 0.05 eV in the final-state part alone), 0.05 eV for C (1%; 10 molecules; 0.03 eV in the final-state part alone) and 0.04 eV for Ge (1%; 5 molecules; 0.10 eV in the final-state part alone). In tests on a few insulators and semiconductors, a line moved by 0.03 eV on average and 0.16 at most with the holes twice as far apart, at the same coverage (21 holes, in PBEsol); by 0.03 eV on average and 0.10 at most with a thicker slab (9 holes, in PBEsol); by 0.01 eV on average and 0.08 at most with a finer k-mesh (15 holes, in PBEsol); by 0.03 eV on average and 0.13 at most with a cutoff of 600 eV and exact projectors (9 holes, in r²SCAN). No shift of a surface species from a free molecule was checked against measurements, and such a one also has the error of the face's vacuum level. The lines are for this coverage, and include the field of the species in the other cells. In three PBEsol tests outside metals, a quarter of the coverage moved a line by 0.14 to 0.37 eV, or 14 to 27% of the species' change to the vacuum level. A line also depends on its structure: bonds 0.02 Å shorter moved one molecule's Hf 4f by 0.22 eV.", "substrate": {"about": "Its own lines are of a hole on one atom near the clean slab's middle, which is only 4 Å under its outermost atoms, moved by their initial-state shifts to the mean of that element's atoms there.", "binding_energy_eV": {"Ge 3d5/2": {"r²SCAN": 33.8, "HSE06": 33.82, "PBEsol": 33.82}}, "standard_deviation_of_those_atoms'_levels_in_r²SCAN_eV": {"Ge": 0.07}, "electronic_permittivity_in_the_slab's_middle_in_r²SCAN": 18.1, "change_of_the_vacuum_level_from_the_clean_face's_in_r²SCAN_eV": -0.95}, "lines": [{"line": "Si 2p3/2", "atom": "Si1", "which_is": "Si in SiMe3(OMe), bonded to O and 3 C", "atoms_like_it_with_itself": 1, "bond_lengths_ang": {"O": [1.72], "C": [1.85, 1.85, 1.86]}, "height_over_the_clean_face's_outermost_heavy_atom_ang": 2.8, "binding_energy_eV": {"r²SCAN": 106.53, "HSE06": 106.53, "PBEsol": 106.43}, "shifts": [{"from": "free SiMe3(OMe)'s Si bonded to O and 3 C", "eV": {"r²SCAN": 0.22, "HSE06": 0.19, "PBEsol": 0.12}, "initial-state_part_in_r²SCAN_eV": 1.66, "final-state_part_in_r²SCAN_eV": -1.44}], "in_r²SCAN": {"bader_charge_without_and_with_the_hole_e": [2.89, 2.11], "species'_gain_of_bader_electrons_with_the_hole": 0.16, "correction_for_the_hole's_images_already_included_eV": 2.96}}, {"line": "O 1s", "atom": "O2", "which_is": "O in SiMe3(OMe), bonded to C and Si, and to Ge of the surface", "atoms_like_it_with_itself": 1, "bond_lengths_ang": {"C": [1.45], "Si": [1.72], "surface Ge": [2.1]}, "height_over_the_clean_face's_outermost_heavy_atom_ang": 1.2, "binding_energy_eV": {"r²SCAN": 537.92, "HSE06": 537.87, "PBEsol": 537.9}, "shifts": [{"from": "free SiMe3(OMe)'s O bonded to C and Si", "eV": {"r²SCAN": 0.34, "HSE06": 0.33, "PBEsol": 0.22}, "initial-state_part_in_r²SCAN_eV": 2.73, "final-state_part_in_r²SCAN_eV": -2.39}], "in_r²SCAN": {"bader_charge_without_and_with_the_hole_e": [-1.37, -0.82], "species'_gain_of_bader_electrons_with_the_hole": 0.22, "correction_for_the_hole's_images_already_included_eV": 2.65}}, {"line": "C 1s", "atom": "C3", "which_is": "C in SiMe3(OMe), bonded to 3 H and O", "atoms_like_it_with_itself": 1, "bond_lengths_ang": {"H": [1.09, 1.09, 1.09], "O": [1.45]}, "height_over_the_clean_face's_outermost_heavy_atom_ang": 1.1, "binding_energy_eV": {"r²SCAN": 291.52, "HSE06": 291.53, "PBEsol": 291.33}, "shifts": [{"from": "free SiMe3(OMe)'s C bonded to 3 H and O", "eV": {"r²SCAN": -0.62, "HSE06": -0.62, "PBEsol": -0.75}, "initial-state_part_in_r²SCAN_eV": 1.46, "final-state_part_in_r²SCAN_eV": -2.08}], "in_r²SCAN": {"bader_charge_without_and_with_the_hole_e": [0.41, -0.65], "species'_gain_of_bader_electrons_with_the_hole": 0.19, "correction_for_the_hole's_images_already_included_eV": 2.58}}, {"line": "C 1s", "atom": "C4", "which_is": "C in SiMe3(OMe), bonded to 3 H and Si", "atoms_like_it_with_itself": 3, "bond_lengths_ang": {"H": [1.09, 1.09, 1.09], "Si": [1.85]}, "height_over_the_clean_face's_outermost_heavy_atom_ang": 3.0, "binding_energy_eV": {"r²SCAN": 289.31, "HSE06": 289.3, "PBEsol": 289.3}, "shifts": [{"from": "free SiMe3(OMe)'s C bonded to 3 H and Si", "eV": {"r²SCAN": -0.5, "HSE06": -0.53, "PBEsol": -0.56}, "initial-state_part_in_r²SCAN_eV": 1.08, "final-state_part_in_r²SCAN_eV": -1.58}], "in_r²SCAN": {"bader_charge_without_and_with_the_hole_e": [-0.8, -1.45], "species'_gain_of_bader_electrons_with_the_hole": 0.14, "range_of_the_like_atoms'_initial-state_shifts_from_this_one_eV": [0.0, 0.28], "correction_for_the_hole's_images_already_included_eV": 2.94}}, {"line": "Ge 3d5/2", "atom": "Ge5", "which_is": "surface Ge bonded to 3 Ge, and to O of the species", "atoms_like_it_with_itself": 1, "bond_lengths_ang": {"Ge": [2.48, 2.48, 2.57], "species O": [2.1]}, "height_over_the_clean_face's_outermost_heavy_atom_ang": -0.6, "binding_energy_eV": {"r²SCAN": 34.33, "HSE06": 34.4, "PBEsol": 34.28}, "shifts": [{"from": "the substrate's own line", "eV": {"r²SCAN": 0.53, "HSE06": 0.58, "PBEsol": 0.46}, "initial-state_part_in_r²SCAN_eV": 0.41, "final-state_part_in_r²SCAN_eV": 0.12}], "in_r²SCAN": {"bader_charge_without_and_with_the_hole_e": [0.3, 0.11], "correction_for_the_hole's_images_already_included_eV": 2.28}}], "agreement_of_the_functionals": {"shifts_whose_sign_they_agree_on": 5, "shifts_whose_sign_they_disagree_on": 0, "their_mean_span": "0.11 eV, or 24% of the shifts' mean size"}, "clean_face's_top_atoms'_binding_energies_in_r²SCAN_eV": ["Ge bonded to 3 Ge, 0.0 Å deep: 33.29", "Ge bonded to 4 Ge, 1.6 Å deep: 33.65", "Ge bonded to 3 Ge, 0.8 Å deep: 33.86"], "structure": {"about": "In Å, with z along the outward normal. The atoms with lines are numbered, and the rest of the species and the slab's nearest atoms follow.", "cell_ang": [[11.313, 0.0, 0.0], [0.0, 11.313, 0.0], [0.0, 0.0, 25.0]], "atoms": ["Si1 0.00 0.00 0.00", "O2 -0.48 0.55 -1.56", "C3 -1.64 1.41 -1.73", "C4 1.81 0.36 0.15", "Ge5 0.19 -0.16 -3.41", "H 2.40 -0.21 -0.57", "H 2.16 0.08 1.15", "H 2.01 1.42 0.00", "C -0.96 0.99 1.25", "H -2.04 0.86 1.15", "H -0.68 0.63 2.25", "H -0.74 2.05 1.21", "C -0.44 -1.80 0.13", "H 0.10 -2.40 -0.60", "H -1.51 -1.95 -0.02", "H -0.18 -2.17 1.13", "H -2.56 0.83 -1.66", "H -1.57 1.86 -2.72", "H -1.63 2.20 -0.98", "Ge -1.88 -1.06 -4.42", "Ge 1.09 1.92 -4.43", "Ge 1.96 -1.93 -2.82", "Ge -3.81 3.84 -2.83", "Ge -2.88 -2.74 -2.83", "Ge 2.77 2.90 -2.83", "Ge -2.06 4.73 -4.41", "Ge 2.34 0.53 -6.02", "Ge -0.50 -2.31 -6.02", "Ge -0.48 3.33 -5.74", "Ge -4.71 2.08 -4.41"]}, "run_times": ["the ground state of a slab in VASP, in PBEsol and then r²SCAN, with its answer to a field (90 atoms): 1,302 s on 16 vCPUs (AMD EPYC).", "the ground state of a slab in VASP, in PBEsol and then r²SCAN and then HSE06 (90 atoms): 2,807 s on 16 vCPUs (AMD EPYC).", "a core hole of a slab in VASP, in PBEsol and then r²SCAN, 5 runs (90 atoms): 679 to 928 s each on 16 vCPUs (AMD EPYC, Intel Xeon).", "a core hole of a slab in VASP, in PBEsol and then r²SCAN and then HSE06, 5 runs (90 atoms): 1,204 to 1,617 s each on 16 vCPUs (Intel Xeon)."]}